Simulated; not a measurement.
{"formula": "TlNiSbCl6", "space_group": "P312", "property": "refractive index and optical absorption", "method": {"name": "r²SCAN+U+rVV10 by independent particles, moved to HSE06's gap, without excitons, local fields, phonons or spin–orbit coupling", "program": "dft", "known_error": "We have no test on magnets, and in our tests on 54 other crystals with direct gaps over 1.2 eV, it missed the refractive index measured below the gap by 3% on average."}, "notes": ["In a magnet one shift for all transitions is crude, and those within an ion's own shell, which colour many such crystals, are missing. If p, d or f levels of Tl and Sb form a band edge, spin–orbit coupling mixes them, which can brighten a weak or forbidden transition, though not one that parity forbids, and can shrink the spread between polarisations.", "The onsets share the error of HSE06's gap. In our tests on 44 magnetic insulators of 3d metals, HSE06 missed the measured gap, mostly an edge of absorption, by 0.7 eV on average, and was usually too wide.", "The remaining notes are on the crystal's structure and ground state.", "In our tests on five chlorides and bromides, the gap in r²SCAN with a U was up to 1.5 eV too narrow.", "r²SCAN+U+rVV10 can choose the wrong magnetic order, or give one to a crystal that really has none."], "values": {"refractive_index_at_long_wavelengths": 2.0, "electronic_permittivity": 3.99, "refractive_index_at_589_nm": 2.07, "refractive_index_at_589_nm_by_polarisation": {"across c": 2.08, "along c": 2.06}, "birefringence_at_long_wavelengths": 0.024, "birefringence_at_589_nm": 0.022, "abbe_number": 17, "onset_of_direct_absorption_at_1_per_μm_eV": 3.31, "onset_above_band_gap_eV": 0.19, "onset_of_direct_absorption_at_10_per_μm_eV": 4.38, "direct_absorption_at_589_nm_per_μm": 0, "efficiency_of_an_ideal_solar_cell_0.5_μm_thick_by_direct_absorption_percent": 1.3}, "structure": {"cell": {"a": 6.592, "c": 6.871}, "sites": [["Tl", "1a", 0, 0, 0], ["Ni", "1d", "1/3", "2/3", 0.5], ["Sb", "1f", "2/3", "1/3", 0.5], ["Cl", "6l", 0.0275, 0.3812, 0.7092]], "relaxed_in": "r²SCAN+U+rVV10 (U = 2.4 eV on Ni)", "starting_structure": "a calculated one from the Alexandria database"}, "ground_state": {"method": "r²SCAN+U+rVV10", "program": "dft", "energy_above_hull_meV_per_atom": 65, "magnetic_order": "antiferromagnetic"}, "notes_on_the_results": {"notes": ["Every transition is moved up by 0.85 eV, which makes the least direct gap 3.29 eV, as in HSE06. The band gap in HSE06 is 3.12 eV, and without phonons nothing is absorbed between the two.", "The transition across r²SCAN+U+rVV10's least direct gap is forbidden or nearly so: its Kane energy 2|p|²/m is under 0.01 eV. The first transition at that point whose mean Kane energy is 1 eV or more lies 0.81 eV higher.", "Some polarisation reaches 1 per μm at 3.29 eV, and at 3.43 eV all of them do, a spread of 0.15 eV. By axis, it is first reached at 3.43 eV across c and 3.29 eV along c.", "Up to 10 eV, the mean ε₂, smoothed by 0.1 eV, has peaks of 5.8 at 5.0 eV, 6.1 at 6.9 eV and 2.1 at 9.2 eV.", "Sunlight (AM1.5G) offers 1.3 mA/cm² above the band gap of 3.12 eV, of which a film 500 nm thick on a mirror, with no reflection at its front, absorbs 0.5 by direct transitions. With only the radiative loss of a perfect absorber with that gap, a film's efficiency would be 1.3%."]}, "run_times": {"this_property": ["HSE06 single point with band energies (18 atoms, 32 k-points, bands at 1 k-point, spin-polarised): 1.9 min on 16 vCPUs (Intel Xeon).", "r²SCAN+U+rVV10 single point with independent-particle optics (18 atoms, 96 k-points, 190 bands, k·p interpolation between the k-points, spin-polarised): 2.2 min on 16 vCPUs (Intel Xeon).", "r²SCAN+U+rVV10 single point with independent-particle optics (18 atoms, 96 k-points, 1 k-point for the optics, 44 empty bands, spin-polarised): 51 s on 16 vCPUs (Intel Xeon).", "Together these used 80 vCPU-minutes."]}}